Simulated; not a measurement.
{"formula": "Ca16Si17N34", "space_group": "F-43m", "property": "orbital make-up of the electronic states", "method": {"name": "r²SCAN, with Löwdin's projections of the states", "program": "our DFT code", "known_error": "In our tests on 61 crystals, our DFT code and VASP agreed within 0.05 eV on a centre and 1 point on a share nine times in ten, but another choice of orbitals often changes a share by 10 to 60% of itself, and typically moves a centre by 0.1 eV, or by 0.3 for an early metal's d and 0.7 for a metal's p."}, "notes": ["Our DFT code projects the states on free atoms' orbitals, made orthogonal by Löwdin's method, and our own script averages over energy, so counts and shares are approximate.", "A shell's centre is the mean energy of the middle 80% of its filled states, over all its element's atoms, and its marks are the means around their 10% and 90% points. Its count includes its share of the bonds, so a formally empty shell has one too.", "What a shell has below the lowest energy that is counted, as in the 2s bands of N, O and F, is left out, so its count can be short.", "Energies are from the Fermi level, and states are counted down to −12 eV. A shell may have gaps between its marks, so its centre is a mean and needn't be a level. Weight in a distant band can pull a mark far out, and the centre too.", "Densities of states are of both spins, and are converged to about 5%, except beside narrow peaks and in dips. Those at the Fermi level are averaged over about 0.1 eV, so beside a steep edge they take in its tail.", "The rest of the states lies in shells that aren't named, such as most elements' outer s, or in no orbital, as between the atoms. Most metals' empty p shells aren't projected on, so their neighbours' counts and shares take in part of that weight.", "The empty d shell of Ca is projected on for the shares, and not for the counts.", "The d shell of Ca is wide enough to take in part of the neighbours' states, so its weight at the Fermi level can be too high."], "caution": "The crystal's structure or ground state is in some doubt; see the notes after the results.", "structure": {"cell": {"a": 14.994}, "sites": [["Ca", "16e", 0.4229, 0.4229, 0.4229], ["Ca", "24f", 0.2117, 0, 0], ["Ca", "24g", 0.503, 0.25, 0.25], ["Si", "4a", 0, 0, 0], ["Si", "16e", 0.1346, 0.1346, 0.1346], ["Si", "16e", 0.3196, 0.3196, 0.3196], ["Si", "16e", 0.6366, 0.6366, 0.6366], ["Si", "16e", 0.8224, 0.8224, 0.8224], ["N", "4c", 0.25, 0.25, 0.25], ["N", "4d", 0.75, 0.75, 0.75], ["N", "16e", 0.0682, 0.0682, 0.0682], ["N", "16e", 0.5728, 0.5728, 0.5728], ["N", "48h", 0.1161, 0.1161, 0.2493], ["N", "48h", 0.1157, 0.1157, 0.75]], "relaxed_in": "r²SCAN", "starting_structure": "a calculated one from the Materials Project"}, "values": {"filled_shells": {"Si 3p": {"electrons_per_atom": 1.1, "centre_eV": -4.87, "lower_mark_eV": -7.2, "upper_mark_eV": -2.3}, "N 2p": {"electrons_per_atom": 4.6, "centre_eV": -2.88, "lower_mark_eV": -6.5, "upper_mark_eV": -0.8}}, "states_at_the_fermi_level_per_eV_per_atom": 0.22, "mean_states_per_eV_per_atom_in_ranges_from_the_fermi_level": {"−1.5 to 0 eV": 0.47, "−0.3 to 0 eV": 0.21, "0 to 0.3 eV": 0.095, "0 to 1.5 eV": 0.02}, "shares_at_the_fermi_level_percent": {"N 2p": 87, "Ca 3d": 9, "Si 3p": 1, "the rest": 3}, "states_at_the_fermi_level_per_eV_per_atom_of_its_element": {"Ca 3d": 0.081, "Si 3p": 0.007, "N 2p": 0.37}}, "ground_state": {"method": "r²SCAN", "program": "our DFT code", "energy_above_hull_meV_per_atom": 48, "magnetic_order": "ferromagnetic"}, "notes_on_the_results": {"notes": ["Within 1.5 eV of the Fermi level the density of states, per eV and atom and averaged over about 0.1 eV, is highest (0.85) at −1.35 eV. It stays above half of that from −2.88 to −0.78 eV, which reaches beyond those 1.5 eV. Within 1.5 eV of the Fermi level it is lowest (0.000) at the upper end of that range.", "The remaining notes are on the crystal's structure and ground state.", "DFT often gives a metal weak moments that the real one lacks, so this one's may not be real.", "The ground state's Fermi level lies about 0.4 eV below a gap of about 3.0 eV, with 2 holes between them for every 67 atoms. A functional without exact exchange, or a high symmetry, can spread out a carrier that the real crystal traps."]}, "run_times": {"this_property": ["Our DFT code, r²SCAN single point with density of states, 2 runs (67 atoms, 4×4×4 k-mesh, 8×8×8 k-mesh for the density of states, spin-polarised): 5.5 to 6.7 min each on 16 vCPUs (AMD EPYC).", "Of these, the runs added for the analysis of the shells (methods run: r²SCAN) used 88 vCPU-minutes.", "Of these, the runs added for the analysis of the Fermi level (methods run: r²SCAN) used 1.8 vCPU-hours.", "A calculation may also rest on runs that weren't added for it."]}}